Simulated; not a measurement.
{"formula": "BaSrGe2", "space_group": "Pmc2_1", "property": "plasma frequency and Fermi velocity", "method": {"name": "r²SCAN", "program": "The DFT code and BoltzTraP2 26.3.1", "known_error": "In our tests on 28 metals, its plasma frequencies missed the measured ones by 13% in the median and were mostly too high, most of all in the magnets Fe and FeSn, at 1.7 and 2.6 times the measured."}, "notes": ["BoltzTraP2 interpolated the bands from 376 irreducible k-points. The sums over the Fermi surface are at 300 K, without spin–orbit coupling. The plasma frequency is Drude's, unscreened. All electrons are taken to have one mean free path λ, which isn't calculated. Correlations that make electrons heavier are left out."], "structure": {"cell": {"a": 4.23, "b": 6.328, "c": 9.195}, "sites": [["Ba", "2a", 0, 0.1391, 0], ["Sr", "2b", 0.5, 0.3626, 0.3666], ["Ge", "2a", 0, 0.3745, 0.65], ["Ge", "2b", 0.5, 0.1441, 0.7098]], "relaxed_in": "r²SCAN", "starting_structure": "a calculated one from the Alexandria database"}, "values": {"plasma_frequency_eV": 1.84, "rms_fermi_velocity_1e5_m_per_s": 4.14, "resistivity_times_mean_free_path_1e-16_ohm_m2": 62.9, "lowest_plasma_frequency_eV": 1.35, "highest_plasma_frequency_eV": 2.32, "resistivity_times_mean_free_path_along_best_axis_1e-16_ohm_m2": 43.0, "resistivity_times_mean_free_path_along_worst_axis_1e-16_ohm_m2": 100.0}, "ground_state": {"method": "r²SCAN", "program": "dft", "energy_above_hull_meV_per_atom": 30, "magnetic_order": "none"}, "notes_on_the_results": {"notes": ["The plasma frequency is 2.32 eV along a, 1.73 along c and 1.35 along b, with a root mean square of 1.84. On their own k-mesh, these sums have 0.23 states per eV and atom at the Fermi level.", "The resistivity times λ is 43.0 × 10⁻¹⁶ Ω m² along a, 69.0 along c and 100 along b, with a harmonic mean of 62.9."]}, "run_times": {"this_property": ["r²SCAN single point with band energies (8 atoms, 200 k-points, bands at 69 k-points): 20 s on 4 vCPUs (AMD EPYC).", "r²SCAN single point with band energies, 4 runs (8 atoms, 200 k-points): from 11 s (bands at 160 k-points) to 24 s (bands at 320 k-points) on 16 vCPUs (AMD EPYC), summing to 69 s.", "BoltzTraP2, band interpolation and Boltzmann transport, 3 runs (8 atoms, 5 bands): from 3 s (160 irreducible k-points) to 4 s (69 irreducible k-points) on 4 vCPUs (AMD EPYC), summing to 10 s.", "Together these used 20 vCPU-minutes."]}}